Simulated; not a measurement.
{"formula": "MgS", "space_group": "R3m", "property": "infrared spectrum", "method": {"name": "r²SCAN, from the harmonic vibrations at Γ and the Born charges", "program": "dft", "known_error": "In our tests of r²SCAN on 200 measured infrared and Raman lines of 41 crystals, half of the frequencies were within 1.6% and nine in ten within 7%, soft ones worst, but no intensity was compared with a measurement."}, "notes": ["By symmetry, the optical modes are 7A1 + 7E, seen in both Raman and infrared spectra.", "Only a few kinds of bond are examined in naming a mode's motion, so it may also stretch others.", "The lines are at their harmonic, transverse frequencies. Stability away from Γ wasn't calculated. Intensities are areas, averaged over directions and for a mole of the formula as it's written. A relative one has the largest as 100. Brackets give the direction of the field that is absorbed. Only the main shares of the kinetic energy are given.", "The remaining notes are on the crystal's structure and ground state.", "The gap in r²SCAN is typically 20 to 30% too narrow, by our tests."], "structure": {"cell": {"a": 4.015, "c": 39.012}, "sites": [["Mg", "3a", 0, 0, 0], ["Mg", "3a", 0, 0, 0.1662], ["Mg", "3a", 0, 0, 0.4164], ["Mg", "3a", 0, 0, 0.5831], ["S", "3a", 0, 0, 0.1033], ["S", "3a", 0, 0, 0.3536], ["S", "3a", 0, 0, 0.5201], ["S", "3a", 0, 0, 0.937]], "relaxed_in": "r²SCAN", "starting_structure": "a calculated one from the Alexandria database"}, "values": {"infrared_active_lines": 14, "strongest_line_cm-1": 338, "its_intensity_km_per_mol": 402, "total_intensity_km_per_mol": 762, "highest_polar_longitudinal_frequency_cm-1": 434, "lines": [{"frequency_cm-1": 67, "symmetry": "E (⊥ c)", "relative_intensity": 0, "raman_active": true, "kinetic_energy": "S 56%, Mg 44%"}, {"frequency_cm-1": 67, "symmetry": "E (⊥ c)", "relative_intensity": 0, "raman_active": true, "kinetic_energy": "S 56%, Mg 44%"}, {"frequency_cm-1": 90, "symmetry": "E (⊥ c)", "relative_intensity": 0, "raman_active": true, "kinetic_energy": "S 55%, Mg 45%"}, {"frequency_cm-1": 170, "symmetry": "A1 (∥ c)", "relative_intensity": 0, "raman_active": true, "kinetic_energy": "S 58%, Mg 42%"}, {"frequency_cm-1": 170, "symmetry": "A1 (∥ c)", "relative_intensity": 0, "raman_active": true, "kinetic_energy": "S 58%, Mg 42%"}, {"frequency_cm-1": 280, "symmetry": "A1 (∥ c)", "relative_intensity": 0, "raman_active": true, "kinetic_energy": "S 76%, Mg 24%"}, {"frequency_cm-1": 329, "symmetry": "A1 (∥ c)", "relative_intensity": 64, "raman_active": true, "kinetic_energy": "Mg 57%, S 43%", "motion": "stretches Mg–S"}, {"frequency_cm-1": 333, "symmetry": "E (⊥ c)", "relative_intensity": 1, "raman_active": true, "kinetic_energy": "Mg 55%, S 45%", "motion": "stretches Mg–S"}, {"frequency_cm-1": 334, "symmetry": "E (⊥ c)", "relative_intensity": 22, "raman_active": true, "kinetic_energy": "Mg 56%, S 44%", "motion": "stretches Mg–S"}, {"frequency_cm-1": 335, "symmetry": "E (⊥ c)", "relative_intensity": 1, "raman_active": true, "kinetic_energy": "Mg 56%, S 44%", "motion": "stretches Mg–S"}, {"frequency_cm-1": 337, "symmetry": "A1 (∥ c)", "relative_intensity": 0, "raman_active": true, "kinetic_energy": "Mg 76%, S 24%", "motion": "stretches Mg–S"}, {"frequency_cm-1": 338, "symmetry": "E (⊥ c)", "relative_intensity": 100, "raman_active": true, "kinetic_energy": "Mg 57%, S 43%", "motion": "stretches Mg–S"}, {"frequency_cm-1": 400, "symmetry": "A1 (∥ c)", "relative_intensity": 0, "raman_active": true, "kinetic_energy": "Mg 58%, S 42%", "motion": "stretches Mg–S"}, {"frequency_cm-1": 400, "symmetry": "A1 (∥ c)", "relative_intensity": 0, "raman_active": true, "kinetic_energy": "Mg 59%, S 41%", "motion": "stretches Mg–S"}]}, "measured": ["Measured on MgS (NaCl type, Fm-3m): zone-centre LO phonon 430 cm⁻¹."], "ground_state": {"method": "r²SCAN", "program": "dft", "energy_above_hull_meV_per_atom": 27, "magnetic_order": "none"}, "notes_on_the_results": {"notes": ["The Born charges, as means over directions and each element's atoms, are 1.90 for Mg and −1.90 for S.", "The remaining notes are on the crystal's structure and ground state.", "The crystal lies 27 meV per atom above another structure of this formula, a measured one (COD 9008672) in space group Fm-3m."]}, "run_times": {"this_property": ["r²SCAN DFPT Γ-point phonons, permittivity and Born charges with their ground state (8 atoms, 64 k-points, further k-points of its own for the field's response): 19 s on 16 vCPUs (AMD EPYC)."]}}